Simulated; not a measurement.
{"formula": "Y2IrZnC", "space_group": "P4/mmm", "property": "optical response and colour of a metal", "method": {"name": "r²SCAN", "program": "dft", "known_error": "In our tests on 21 metals, its reflectance near 633 nm missed the measured one by 4 percentage points in the median, but by 19 to 28 in copper, TiN and AuAl₂, and in an earlier test by 38 in VN."}, "notes": ["The spectrum is that of independent particles, without local fields or spin–orbit coupling. The free electrons' damping isn't calculated, but taken as 0.1 eV. The transitions between bands are smeared by 0.1 eV, and their lifetimes, which would smooth peaks and dips, are left out.", "A reflectance is a flat surface's at normal incidence, and the colour is that of its mirror reflection in daylight. They and ε are means over polarisations. The film is free-standing and has that mean ε, and the sunlight is AM1.5G. The sphere is far smaller than the wavelength, and a value for a range is a mean over photon energy. The dip is the lowest clear local minimum from 390 to 750 nm, and its place is only rough.", "The lowest plasmon is taken as the first energy at which ε₁ rises through zero with an ε₂ under 2, or under 5 if that zero is sharp. The strongest peak of energy loss can lie far higher."], "structure": {"cell": {"a": 4.99, "c": 3.84}, "sites": [["Y", "2e", 0, 0.5, 0.5], ["Ir", "1a", 0, 0, 0], ["Zn", "1c", 0.5, 0.5, 0], ["C", "1b", 0, 0, 0.5]], "relaxed_in": "r²SCAN", "starting_structure": "a calculated one from the Alexandria database"}, "values": {"unscreened_plasma_energy_of_free_electrons_eV": 4.13, "least_unscreened_plasma_energy_over_polarisations_eV": 3.89, "polarisation_of_plasmon_and_onset": "along c", "lowest_plasmon_eV": 4.94, "interband_onset_eV": null, "width_of_clear_window_above_plasmon_eV": 0.0, "reflectance_percent": {"450 nm": 47, "550 nm": 47, "633 nm": 51, "650 nm": 51}, "permittivity_at_633_nm": {"ε1": -0.26, "ε2": 18}, "dip_in_reflectance": {"wavelength_nm": 470, "reflectance_percent": 44}, "interband_ε2": {"0.5 eV": 27, "0.75 eV": 24, "1 eV": 23, "1.25 eV": 16, "1.5 eV": 15, "2 eV": 17, "3 eV": 13, "5 eV": 5.0}, "plasmonic_quality_−ε1/ε2_at_633_nm": 0.01, "colour_CIELAB": {"L*": 75, "a*": 3, "b*": 2, "C*": 3}, "sunlight_absorbed_by_an_opaque_piece_percent": 47, "daylight_through_a_10_nm_film_percent": 30, "width_of_hyperbolic_range_eV": 0.0, "absorption_of_a_small_sphere_in_water_um2_per_um3": {"400 to 700 nm": 16, "700 to 1350 nm": 7.6}, "mean_interband_ε2_from_800_to_2500_nm": 21}, "ground_state": {"method": "r²SCAN", "program": "dft", "energy_above_hull_meV_per_atom": 63, "magnetic_order": "none"}, "notes_on_the_results": {"notes": ["The free electrons' plasma energy is 4.13 eV (3.9 across c and 4.6 along c). The plasmon is given for light polarised along c, where the crystal conducts best. That polarisation's ε₁ first rises through zero at 1.50 eV, but with an ε₂ of 27 that is too damped to count as a plasmon. The lowest zero that is sharp, or has little loss, is the plasmon at 4.94 eV. By axis, the lowest plasmons are: none under 8 eV (a zero at 1.36 eV is too damped) across c and 4.94 eV (a zero at 1.50 eV is too damped) along c.", "Up to 8 eV, the mean ε₂ of the transitions between bands has local peaks of 6.4 at 5.5 eV and 6.3 at 6.8 eV. For light polarised along c, the ε₂ of the transitions between bands is already over 1 at 0.3 eV, the lowest energy that is looked at, so no onset is given. It is over 1 at the plasmon, so no clear window, in which it would stay under 1, opens there.", "At 633 nm, by axis, ε is 2.3 + 15i across c and −5.4 + 22i along c. Depending on the polarisation, it reflects 47% across c and 60% along c, a contrast of 13 points.", "Between 0.5 and 5 eV, a small sphere of it in water absorbs with its most prominent peak at 4.80 eV, where its cross-section for each volume is 74 μm² per μm³ and ε is −1.2 + 4.6i for the polarisation that absorbs most. The sphere's plasmon needs ε₁ near −3.5 and a small ε₂.", "From 1.63 eV to 3.12 eV, ε₁ is negative for one polarisation and positive for another, and that is the widest of several such stretches. But to count as hyperbolic it has to be larger in size than ε₂ in both, and no such range is 0.05 eV wide. Within that stretch it comes nearest at 1.88 eV, where ε is 3.8 + 16i across c and −5.6 + 24i along c."]}, "run_times": {"this_property": ["r²SCAN single point with independent-particle optics (5 atoms, 576 k-points, 288-point k-mesh for the optics, 73 bands, k·p interpolation between the k-points): 34 s on 4 vCPUs (AMD EPYC)."]}}